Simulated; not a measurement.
{"formula": "Ru2TiSn", "space_group": "Fm-3m", "property": "point defect", "of": {"defect": "In on Sn's site"}, "method": {"name": "HSE06 supercell at one k-point, with the atoms held where r²SCAN left them after a search in PBEsol, and corrected for its size", "program": "VASP 6.6.1, with our DFT code for the band gap and the permittivities, and pydefect 0.10.1 for the correction"}, "notes": ["Charges from +1 to −1 were calculated, in a supercell of 52 atoms whose images lie 9.9 Å apart. There, at one mean-value k-point, away from Γ, VASP relaxed eight defect structures with PBEsol, and then, with r²SCAN, the best at each charge that the defect held. A relaxation stops, often at its first step in the second functional, once it is predicted to gain under 4 meV more in the first or 8 meV in the second, and that gain is counted. One that runs out of steps may have up to 50 meV left. The size correction (after Kumagai and Oba) uses a static permittivity of 58, from our DFT code's perturbation theory with r²SCAN. That functional gives this crystal a direct gap of only 0.23 eV, so the permittivity is a rough one, from a coarse k-mesh that avoids the points of high symmetry.", "This method can miss carriers that trap themselves on low-spin Co in its oxides, so it may miss one on Ru here, and a shallow level may in truth be deep.", "Only the nearest neighbours are listed, so longer bonds may be left out.", "A shallow level's depth isn't the hybrid's own, since the model takes its mass and permittivity from the study in r²SCAN.", "The remaining notes are on the crystal's structure and ground state.", "In an intermetallic compound, boride, carbide or silicide of a transition metal, the gap in r²SCAN can be too wide as well as too narrow."], "caution": "Some of these results are doubtful; see the notes after them.", "values": {"host_band_gap_eV": 0.67, "stable_charges": [0, -1], "transition_levels": [{"charges": "0/-1", "above_valence_band_eV": 0.0, "below_conduction_band_eV": 0.67, "kind": "shallow acceptor"}]}, "structure": {"cell": {"a": 6.252}, "sites": [["Ru", "8c", 0.25, 0.25, 0.25], ["Ti", "4a", 0, 0, 0], ["Sn", "4b", 0.5, 0.5, 0.5]], "relaxed_in": "r²SCAN", "starting_structure": "a calculated one from the Materials Cloud three-dimensional crystals database, as copied in the data set Massive Atomic Diversity"}, "ground_state": {"method": "r²SCAN", "program": "our DFT code", "energy_above_hull_meV_per_atom": 0, "magnetic_order": "none"}, "notes_on_the_results": {"notes": ["VASP then ran HSE06 on two of the defect's structures and on the perfect cell, with the atoms held. Those are the states that were stable in r²SCAN or might become so, and the hybrid hasn't tested any other charge. The valence-band top is the perfect cell's highest level, moved by r²SCAN's step from its k-point to the true top, and the gap of 0.7 eV is HSE06's by our DFT code. These values leave out spin–orbit coupling, which hardly changes the ground state's gap.", "As the Fermi level rises through the gap, the defect's charge goes from 0 to −1. (0/−1) is shallow: no deeper state of its hole was found, and a hydrogen-like model with a calculated band mass of 0.27 free-electron masses binds it by under 0.01 eV. No positive state was found to be stable in the gap.", "Counting from the valence-band top, the study from r²SCAN's energies, in the same gap, has (0/−1) shallow, under 0.01 eV from the valence-band top by a hydrogen-like model.", "At a charge of −1, it has 8 Ru at 2.72 Å and 6 Ti at 3.11 Å, where Sn had 8 Ru at 2.71 Å and 6 Ti at 3.13 Å.", "In HSE06 some of the charge is in a band at a charge of 0, so that state is left out.", "These further numbers aren't settled. A state at a charge of 0 isn't counted, since some of the charge is in a band. If it is counted, then by HSE06's own states, at 0 and −1, (0/−1) lies 0.48 eV inside the valence band. The energy of so spread a hole depends on the cell. At its one k-point, the perfect crystal's highest filled level lies 0.70 eV below the valence-band top, and the hole gains up to 0.16 eV by exchange with itself."], "on_the_method": {"known_error": "Only two deep acceptors' levels were checked, which were 0.06 and 0.13 eV deeper than measured."}}, "run_times": {"this_property": ["Our DFT code, r²SCAN single point (4 atoms, 5×5×5 k-mesh): 4 s on 4 vCPUs (Intel Xeon Platinum 8259CL).", "Our DFT code, HSE06 single point (4 atoms, 6×6×6 k-mesh): 9 s on 16 vCPUs (AMD EPYC).", "Our DFT code, HSE06 single point with band energies (4 atoms, 6×6×6 k-mesh, bands at 2 k-points): 22 s on 16 vCPUs (AMD EPYC).", "Our DFT code, r²SCAN single point with band energies (4 atoms, 7×7×7 k-mesh, bands at 4 k-points): 4 s on 4 vCPUs (AMD EPYC).", "Our DFT code, r²SCAN DFPT permittivity and Born charges with their ground state (4 atoms, 5×5×5 k-mesh): 42 s on 4 vCPUs (AMD EPYC).", "Our DFT code, r²SCAN DFPT Γ-point phonons with their ground state (4 atoms, 5×5×5 k-mesh): 69 s on 4 vCPUs (AMD EPYC).", "pydefect, finite-size charge corrections, 8 runs: 2 to 3 s each on 4 vCPUs (AMD EPYC), summing to 18 s.", "Its runs, timed or not, include those on the perfect crystal, and the semilocal search for the defect's structures."]}}